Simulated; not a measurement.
{"formula": "Ca2Pt3CuSi4", "space_group": "P-4m2", "property": "relaxed structure and formation energy", "method": {"name": "r²SCAN", "program": "dft", "known_error": "On alloys and other crystals with few anions or none in our tests, it missed measured formation enthalpies by 0.05 eV per atom and volumes by 1.5% on average. Its competing phases and elements may have used one too. Put on one zero, their energies agreed within 0.13 meV per atom in nine of ten, but about one magnetic run in fifty ended in another state."}, "notes": ["A learned potential took the relaxation's first steps, and DFT finished it. No distortion of lower symmetry was looked for, except any that an order of spins or orbitals brings, so the crystal may be unstable against one.", "The values with spin–orbit coupling rest on a further run, with no atom moved. All the others leave it out.", "The hull is built from a list of measured and predicted phases of these elements, in the same method. Most of those were relaxed by a learned potential and then loosely by DFT, which in a few left the potential's cell as it was.", "In our tests the cohesive energies of 22 transition metals missed by 0.4 eV per atom on average, and a compound carries its elements' errors in proportion.", "The states at the Fermi level are averaged over about 0.1 eV.", "A label such as Pt1 counts that element's sites, in the structure's order.", "The formation energy is relative to fcc Ca, fcc Pt, fcc Cu and diamond Si.", "Our list of phases has no other structure of this formula, so none was compared."], "structure": {"cell": {"a": 4.16, "c": 9.9}, "sites": [["Ca", "2g", 0, 0.5, 0.2491], ["Pt", "1a", 0, 0, 0], ["Pt", "2g", 0, 0.5, 0.6268], ["Cu", "1b", 0.5, 0.5, 0], ["Si", "1c", 0.5, 0.5, 0.5], ["Si", "1d", 0, 0, 0.5], ["Si", "2g", 0, 0.5, 0.8708]], "relaxed_in": "r²SCAN", "before_relaxation": {"source": "a calculated one from the Alexandria database", "space_group": "P-4m2", "cell": {"a": 4.179, "c": 10.019}, "sites": [["Ca", "2g", 0, 0.5, 0.249], ["Pt", "1a", 0, 0, 0], ["Pt", "2g", 0, 0.5, 0.6271], ["Cu", "1b", 0.5, 0.5, 0], ["Si", "1c", 0.5, 0.5, 0.5], ["Si", "1d", 0, 0, 0.5], ["Si", "2g", 0, 0.5, 0.871]]}}, "values": {"formation_energy_eV_per_atom": -0.876, "energy_above_hull_meV_per_atom": 0, "cohesive_energy_eV_per_atom": 5.25, "band_gap_eV": 0.0, "states_at_fermi_level_per_eV_per_atom": 0.39, "unenhanced_sommerfeld_coefficient_mJ_per_K2_per_mol_of_atoms": 0.91, "density_g_per_cm3": 8.16, "volume_Å3_per_atom": 17.13, "magnetic_order": "none", "formation_energy_with_spin_orbit_eV_per_atom": -0.871, "band_gap_with_spin_orbit_eV": 0.0, "states_at_fermi_level_with_spin_orbit_per_eV_per_atom": 0.39, "dimensions_of_bonding": 3, "is_polar": false, "nearest_neighbours_Å": {"Pt–Si": 2.42, "Cu–Si": 2.44, "Ca–Si": 3.17}, "neighbours": {"Ca": "8 Si (4 at 3.17 and 4 at 3.24 Å), 6 Pt (4 at 3.19 and 2 at 3.23 Å) and 2 Cu at 3.23 Å [1 more Si at 3.75 Å]", "Pt1": "4 Si at 2.44 Å, 4 Cu at 2.94 Å and 4 Ca at 3.23 Å", "Pt2": "5 Si (1 at 2.42 and 4 at 2.43 Å) and 4 Ca at 3.19 Å", "Cu": "4 Si at 2.44 Å, 4 Pt at 2.94 Å and 4 Ca at 3.23 Å", "Si1 and Si2": "4 Pt at 2.43 Å, 4 Si at 2.94 Å and 4 Ca at 3.24 Å", "Si3": "3 Pt (1 at 2.42 and 2 at 2.44 Å), 2 Cu at 2.44 Å and 4 Ca at 3.17 Å [1 more Ca at 3.75 Å]"}, "shortest_distances_of_other_pairs_Å": {"Pt–Pt": 3.87}, "lowest_mixture_of_other_formulas": [{"formula": "CaPt2Si2", "space_group": "P4/nmm", "share_of_atoms": 0.75, "formation_energy_eV_per_atom": -1.013, "structure_is_by_analogy": true}, {"formula": "CaCu2Si2", "space_group": "I4/mmm", "share_of_atoms": 0.25, "formation_energy_eV_per_atom": -0.432, "structure_is_from": "the Materials Project"}], "energy_above_that_mixture_meV_per_atom": -8}, "notes_on_the_results": {"notes": ["The relaxed crystal is itself among the listed phases, one from Alexandria.", "No lower state came from starting with parallel spins."]}, "run_times": {"relaxation_and_ground_state": ["The learned potential PET-MAD, first guess at the structure, which DFT may not use (10 atoms): 16 s on 4 vCPUs (AMD EPYC).", "r²SCAN single point, 5 runs (10 atoms): from 10 s (196 k-points, light settings) to 22 s (576 k-points) on 4 vCPUs (AMD EPYC), summing to 81 s.", "r²SCAN relaxation, 2 runs (10 atoms): 7 s (256 k-points, 4 steps) and 16 s (576 k-points, 5 steps) on 16 vCPUs (AMD EPYC).", "r²SCAN single point with band energies (10 atoms, 256 k-points, bands at 144 k-points): 16 s on 16 vCPUs (AMD EPYC).", "r²SCAN single point with density of states (10 atoms, 147 k-points, 1,176-point k-mesh for the density of states): 20 s on 4 vCPUs (AMD EPYC).", "r²SCAN+SOC single point with density of states (10 atoms, 147 k-points, 1,176-point k-mesh for the density of states): 33 s on 16 vCPUs (AMD EPYC).", "Together these used 27 vCPU-minutes."]}}